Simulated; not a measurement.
{"material": "amorphous Sb₄₃Ge₁₁Se₂₅Te₂₁", "family": "infrared chalcogenide glasses", "design": {"base": "Sb", "second": "Te", "second_percent": 21, "third": "Se", "third_percent": 25, "fourth": "Ge", "fourth_percent": 11}, "nominal_atomic_percent": {"Ge": 11.0, "Sb": 43.0, "Se": 25.0, "Te": 21.0}, "method": "One cell of this glass, which learned potentials quenched from the melt and DFT then relaxed. One cell's values scatter about the glass's. The melts were cooled under a load, which was chosen to bring six trial glasses near their measured densities. So fast a quench leaves more disorder than a real glass has, and the composition may really crystallise or unmix. VASP then calculated the cells in r²SCAN+rVV10 at one k-point, without spin. A learned potential proposes how the ions follow a strain or a field, and directions in which it slides are pinned. That can leave one cell's modulus a fifth too high. The moduli are Voigt's averages, an upper bound. Neighbours are counted within 0.4 Å of the sum of their covalent radii but not across four-membered rings, and their means are over the atoms. The mean bond length averages each kind of bond's median. The formation energy is from the elements' crystals and molecules, with no correction. The electrons' responses are plain r²SCAN's. The spectrum is of independent electrons on a finer mesh, with the empty bands raised by HSE06's shift. Tauc's line is fitted where α is 100,000 to 400,000 per cm. The index is at 1550 nm, from that spectrum alone. The index leaves out the defects' absorption, below the Tauc gap or under 0.25 eV in r²SCAN. A nearly gapless cell's index can be a fifth from the others'.", "check_against_measurements": {"summary": "Against measurements on chalcogenide films and glasses, this method's mean error, and its root-mean-square error in a change, were: density 3% low and 4% (32 cases, and 1 with no value); Young's modulus 14% low and 20% (32 cases); index 7% high and 11% (18 cases); dielectric constant κ 4% high and 24% (8 cases, and 2 with no value); Tauc gap 22% low and 29% (27 cases). Over amorphous materials of all sorts, they were 1% high and 2% for 50 bond lengths, and 1% high and 13% for 53 coordination numbers. Between like materials the Tauc gap did no better than predicting no change. There were too few cases to judge dielectric constant κ. No formation energy or thermal conductivity was compared.", "properties": {"density": {"bar": "met", "least_change_taken_as_resolved": "10%"}, "Young's modulus": {"bar": "missed, with an error in a change of 20%, against a bar of 13% and 44% for predicting no change", "least_change_taken_as_resolved": "22%"}, "refractive index": {"bar": "missed, with an error in a change of 11%, against a bar of 3.5% and 22% for predicting no change", "least_change_taken_as_resolved": "13%"}, "mean bond length": {"bar": "missed, with an error in a change of 2.7% among films, against a bar of 2% and 22% for predicting no change", "least_change_taken_as_resolved": "4%"}, "mean coordination number": {"bar": "missed, with an error in a change of 13% (15% among films), against a bar of 10% and 69% for predicting no change", "least_change_taken_as_resolved": "17%"}}, "failed": {"Tauc gap, between like materials": "an error in a change of 29%, against a bar of 9% and 24% for predicting no change"}}, "atoms_in_the_cell": {"Ge": 11, "Sb": 42, "Se": 25, "Te": 21}, "density_g_per_cm3": 5.584, "youngs_modulus_gpa": 23.586, "mean_coordination": 2.768, "mean_bond_length_angstrom": 2.736, "formation_energy_ev_per_atom": -0.045, "static_dielectric_constant": 33.195, "refractive_index": 4.445, "tauc_gap_ev": 0.742, "bulk_modulus_gpa": 18.655, "shear_modulus_gpa": 9.147, "electronic_dielectric_constant": 15.844, "hse06_gap_between_levels_at_gamma_ev": 1.009, "failures": [], "structure_from_the_learned_potential": {"cubic_cell_side_angstrom": 14.505, "positions_angstrom": {"Ge": [[13.214, 2.593, 12.928], [11.983, 9.529, 0.683], [5.407, 13.415, 9.619], [4.687, 1.949, 2.546], [9.79, 11.345, 3.853], [11.494, 2.02, 1.213], [5.631, 3.352, 13.294], [12.161, 11.98, 4.402], [8.506, 7.365, 9.617], [12.469, 0.843, 11.413], [7.127, 14.099, 8.003]], "Sb": [[11.164, 3.99, 13.909], [0.589, 3.23, 11.168], [13.969, 13.141, 14.253], [11.621, 6.677, 7.355], [6.137, 14.207, 12.033], [4.809, 8.307, 6.891], [13.453, 4.969, 8.74], [1.228, 5.67, 7.163], [12.328, 3.087, 5.316], [12.336, 6.326, 0.574], [7.568, 11.595, 11.781], [8.74, 7.99, 5.455], [4.174, 10.042, 3.026], [2.552, 2.514, 13.126], [8.468, 1.121, 10.79], [7.881, 9.32, 1.56], [12.147, 7.312, 11.995], [13.741, 9.167, 8.814], [0.432, 0.379, 10.457], [11.459, 9.742, 10.568], [8.514, 5.95, 13.066], [1.136, 4.383, 2.632], [2.413, 11.721, 8.216], [7.878, 1.066, 2.088], [9.803, 12.474, 13.911], [2.079, 6.842, 3.926], [6.689, 4.975, 2.738], [3.964, 11.335, 12.653], [0.788, 12.667, 2.313], [11.649, 13.848, 8.137], [10.018, 4.44, 6.394], [4.123, 3.411, 6.308], [4.878, 5.738, 10.141], [1.246, 8.716, 0.297], [14.007, 1.388, 0.635], [4.597, 6.02, 5.128], [10.829, 1.226, 3.746], [0.857, 12.955, 6.095], [3.29, 0.032, 5.76], [7.544, 13.593, 5.413], [0.103, 6.956, 10.512], [12.924, 5.103, 3.316]], "Se": [[11.669, 12.056, 1.104], [6.163, 10.818, 13.964], [3.443, 7.732, 9.125], [12.406, 11.5, 6.671], [4.301, 4.147, 1.789], [10.12, 9.041, 3.189], [9.441, 9.404, 8.917], [8.248, 3.504, 1.263], [7.465, 3.929, 11.739], [4.435, 2.107, 11.387], [2.732, 11.336, 1.134], [6.906, 6.698, 0.677], [13.561, 9.613, 13.225], [5.618, 0.512, 0.901], [12.971, 14.184, 3.834], [6.58, 8.466, 4.134], [8.877, 13.254, 9.434], [10.149, 0.513, 6.415], [11.388, 1.805, 9.562], [6.33, 2.166, 4.26], [3.224, 14.098, 8.988], [3.484, 7.66, 1.853], [8.213, 12.11, 2.252], [8.693, 11.332, 5.985], [9.427, 5.751, 4.217]], "Te": [[1.334, 3.354, 5.437], [0.423, 11.41, 10.175], [9.647, 9.221, 13.701], [2.48, 9.668, 5.297], [11.622, 12.86, 11.702], [9.664, 0.823, 14.148], [7.07, 2.136, 8.525], [7.19, 6.347, 7.58], [5.367, 10.806, 10.009], [10.286, 5.585, 10.318], [3.819, 5.437, 12.771], [0.509, 5.859, 14.373], [1.948, 14.122, 12.944], [13.312, 7.239, 5.096], [2.805, 3.885, 8.804], [14.155, 0.647, 7.443], [6.778, 7.731, 11.552], [2.841, 8.747, 12.486], [2.463, 0.806, 3.128], [13.853, 10.351, 3.147], [4.94, 12.309, 5.331]]}}, "structure_relaxed_by_dft": {"cubic_cell_side_angstrom": 14.647, "positions_angstrom": {"Ge": [[13.32, 2.595, 13.08], [12.121, 9.662, 0.824], [5.56, 13.419, 9.748], [4.748, 2.037, 2.59], [9.966, 11.506, 3.954], [11.69, 1.97, 1.175], [5.626, 3.395, 13.336], [12.356, 12.16, 4.43], [8.515, 7.394, 9.662], [12.616, 0.813, 11.545], [7.179, 14.26, 8.036]], "Sb": [[11.417, 4.128, 14.233], [0.504, 3.191, 11.162], [14.138, 13.172, 14.248], [11.653, 6.594, 7.368], [6.422, 14.157, 12.167], [4.979, 8.372, 6.829], [13.595, 4.998, 8.768], [1.196, 5.791, 7.155], [12.018, 2.657, 5.616], [12.591, 6.339, 1.049], [7.536, 11.462, 12.069], [8.891, 8.131, 5.531], [4.321, 10.076, 2.873], [2.563, 2.78, 13.127], [8.841, 0.731, 10.828], [7.963, 9.537, 1.428], [12.033, 7.169, 11.964], [13.787, 9.235, 8.889], [0.497, 0.282, 10.634], [11.51, 9.729, 10.665], [8.447, 5.971, 13.295], [1.244, 4.439, 2.695], [2.447, 11.779, 8.387], [7.952, 1.296, 2.104], [9.832, 12.641, 14.18], [1.998, 7.058, 3.759], [6.679, 5.174, 2.636], [3.814, 11.622, 12.99], [0.799, 12.763, 2.177], [11.982, 13.996, 8.275], [9.896, 4.474, 6.391], [4.072, 3.554, 6.292], [4.673, 5.785, 10.112], [1.074, 8.902, 0.164], [14.182, 1.263, 0.583], [4.457, 6.15, 5.046], [10.931, 0.989, 3.6], [1.008, 13.069, 6.201], [3.449, 0.014, 5.866], [7.515, 13.806, 5.402], [14.599, 7.007, 10.618], [13.137, 4.898, 3.493]], "Se": [[11.866, 12.261, 1.104], [6.292, 10.978, 14.371], [3.324, 7.743, 9.091], [12.639, 11.702, 6.717], [4.34, 4.198, 1.713], [10.372, 9.188, 3.496], [9.521, 9.431, 8.979], [8.419, 3.723, 1.277], [7.567, 3.918, 11.943], [4.444, 2.147, 11.466], [3.025, 11.738, 1.178], [6.662, 6.807, 0.47], [13.564, 9.612, 13.377], [5.737, 0.636, 0.916], [13.209, 14.358, 3.86], [6.653, 8.672, 4.393], [9.059, 13.293, 9.225], [10.491, 0.617, 6.551], [11.602, 1.811, 9.651], [6.389, 2.407, 4.273], [3.324, 14.104, 9.198], [3.552, 7.772, 1.748], [8.4, 12.179, 2.274], [8.834, 11.657, 6.06], [9.503, 5.893, 4.231]], "Te": [[1.313, 3.411, 5.444], [0.276, 11.499, 10.2], [9.825, 9.31, 13.97], [2.69, 9.916, 5.194], [11.388, 13.108, 11.774], [9.683, 0.87, 14.323], [7.218, 2.081, 8.84], [7.143, 6.372, 7.666], [5.327, 10.828, 10.231], [10.31, 5.571, 10.234], [3.648, 5.552, 12.831], [0.517, 6.068, 14.554], [2.127, 14.2, 13.239], [13.532, 7.136, 5.184], [2.758, 3.861, 8.82], [14.5, 0.638, 7.62], [6.874, 7.758, 11.658], [2.665, 9.085, 12.507], [2.591, 0.783, 3.257], [14.054, 10.489, 3.234], [5.066, 12.374, 5.402]]}}, "run_times": ["melt and quench on a learned NEP in LAMMPS, and an anneal on PET-MAD-S 1.6, 6 runs (99 to 101 atoms): 1,425 to 1,758 s each on 4 vCPUs (AMD EPYC).", "r²SCAN+rVV10 relaxation in VASP, 6 runs (99 to 101 atoms): 644 to 1,970 s each on 16 vCPUs (AMD EPYC, Intel Xeon).", "r²SCAN response to a field in VASP, 4 runs (99 to 101 atoms): 1,475 to 4,212 s each on 16 vCPUs (Intel Xeon).", "r²SCAN+rVV10 elastic constants in VASP, 6 runs (99 to 101 atoms): 595 to 1,639 s each on 16 vCPUs (Intel Xeon).", "HSE06 levels in VASP, 4 runs (99 to 101 atoms): 138 to 314 s each on 16 vCPUs (AMD EPYC, Intel Xeon).", "r²SCAN optical spectrum in VASP, 4 runs (99 to 101 atoms): 391 to 851 s each on 16 vCPUs (AMD EPYC, Intel Xeon).", "r²SCAN+rVV10 force constants in VASP, 3 runs (99 to 101 atoms): 591 to 693 s each on 16 vCPUs (AMD EPYC)."]}